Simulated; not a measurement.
{"formula": "Li3Rh2IrO6", "space_group": "C2/m", "property": "refractive index and optical absorption", "method": {"name": "r²SCAN by independent particles, moved to HSE06's gap, without excitons, local fields, phonons or spin–orbit coupling", "program": "dft", "known_error": "In our tests on 54 crystals with direct gaps over 1.2 eV, it missed the refractive index measured below the gap by 3% on average, while Abbe numbers were about a quarter too high, and absorption near the edge was often only half the measured."}, "notes": ["If p, d or f levels of Ir form a band edge, spin–orbit coupling mixes them, which can brighten a weak or forbidden transition, though not one that parity forbids.", "If this gap lies between the filled and the empty d levels of Ir and Rh, excitations within that shell can absorb light far below it.", "The onsets share the error of HSE06's gap. In our tests on 13 compounds of Ru, Rh or Os without moments, to which it gave under 2.3 eV, HSE06's gap was always wider than the measured one, by 0.35 eV on average.", "Coordinates of k are in the reciprocal axes of the conventional cell.", "The remaining notes are on the crystal's structure and ground state.", "In our tests on compounds of Rh, Ir, Pd, Pt or Au with oxygen or a halogen, the gap in r²SCAN was typically 30 to 50% narrower than HSE06's, which may itself be too wide.", "With spin–orbit coupling a gap in r²SCAN is usually too narrow, so it needn't be nearer the real one than the gap without."], "caution": "Some of these results are doubtful; see the notes after them.", "structure": {"cell": {"a": 5.327, "b": 9.226, "c": 4.982, "beta": 110.89}, "sites": [["Li", "2a", 0, 0, 0], ["Li", "4g", 0, 0.3333, 0], ["Rh", "4h", 0, 0.1667, 0.5], ["Ir", "2d", 0, 0.5, 0.5], ["O", "4i", 0.2415, 0, 0.7278], ["O", "8j", 0.2432, 0.3328, 0.7278]], "relaxed_in": "r²SCAN", "starting_structure": "a calculated one from the Alexandria database"}, "values": {"refractive_index_at_long_wavelengths": 2.41, "electronic_permittivity": 5.81, "refractive_index_at_589_nm": 2.55, "refractive_index_at_589_nm_by_polarisation": {"perpendicular to the ab plane": 2.27, "along b": 2.68, "along a": 2.68}, "birefringence_at_long_wavelengths": 0.336, "birefringence_at_589_nm": 0.41, "abbe_number": 11, "onset_of_direct_absorption_at_1_per_μm_eV": 3.0, "onset_above_band_gap_eV": 0.04, "onset_of_direct_absorption_at_10_per_μm_eV": 3.37, "direct_absorption_at_589_nm_per_μm": 0, "efficiency_of_an_ideal_solar_cell_0.5_μm_thick_by_direct_absorption_percent": 4.5}, "ground_state": {"method": "r²SCAN", "program": "dft", "energy_above_hull_meV_per_atom": 53, "magnetic_order": "none"}, "notes_on_the_results": {"notes": ["Every transition is moved up by 1.35 eV, which makes the least direct gap 3.00 eV, as in HSE06. The band gap in HSE06 is 2.96 eV, and without phonons nothing is absorbed between the two.", "The transition across r²SCAN's least direct gap, at a point near k = (0.24, 1, 0.26), is weak: its Kane energy 2|p|²/m is 0.11 eV, as a mean over polarisations. No transition at that point up to 3.0 eV higher has a mean Kane energy of 1 eV.", "The polarisations' onsets lie close together: their spread, from where one reaches 1 per μm to where all do, is 0.06 eV.", "Up to 10 eV, the mean ε₂, smoothed by 0.1 eV, has 5 peaks, of which the lowest in energy and the most prominent are 6.3 at 3.7 eV, 3.7 at 4.6 eV, 6.1 at 6.5 eV and 9.2 at 8.3 eV.", "Sunlight (AM1.5G) offers 2.1 mA/cm² above the band gap of 2.96 eV, of which a film 500 nm thick on a mirror, with no reflection at its front, absorbs 1.8. With only the radiative loss of a perfect absorber with that gap, a film's efficiency would be 4.5%.", "Spin–orbit coupling, which is left out, narrows the least direct gap by 0.22 eV, and may move the onsets by as much."]}, "run_times": {"this_property": ["HSE06 single point with band energies (12 atoms, 100 k-points, bands at 10 k-points): 19 s on 16 vCPUs (Intel Xeon).", "r²SCAN single point with independent-particle optics (12 atoms, 135 k-points, 92 bands, k·p interpolation between the k-points): 68 s on 4 vCPUs (Intel Xeon).", "r²SCAN single point with independent-particle optics (12 atoms, 135 k-points, 1 k-point for the optics, 32 empty bands): 22 s on 4 vCPUs (Intel Xeon).", "Together these used 11 vCPU-minutes."]}}